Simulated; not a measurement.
{"formula": "Co2FePdSe6", "space_group": "R3", "property": "relaxed structure and formation energy", "method": {"name": "r²SCAN", "program": "dft", "known_error": "On magnetic metals in our tests, it missed measured formation enthalpies by 0.08 eV per atom and volumes by 2% on average. Its competing phases and elements may have used any of our builds. Put on one zero, their energies agreed within 0.13 meV per atom in nine of ten, but about one magnetic run in fifty ended in another state."}, "notes": ["A learned potential took the relaxation's first steps, and DFT finished it. No distortion of lower symmetry was looked for, except any that an order of spins or orbitals brings, so the crystal may be unstable against one.", "The hull is built from a list of measured and predicted phases of these elements, in the same method. Most of those were relaxed by a learned potential and then loosely by DFT, which in a few left the potential's cell as it was.", "In our tests the cohesive energies of 22 transition metals missed by 0.4 eV per atom on average, and a compound carries its elements' errors in proportion.", "The states at the Fermi level are averaged over about 0.1 eV.", "A label such as Co1 counts that element's sites, in the structure's order.", "Our list of phases has no other structure of this formula, so none was compared.", "Without a U, r²SCAN can turn an insulating sulfide or selenide with moments into a metal, as r²SCAN did GaV₄S₈ in our tests, though most such metals had no gap in HSE06 either.", "r²SCAN can give a metal moments that are too large, or that the real one lacks, and can choose the wrong order."], "caution": "Some of these results are doubtful; see the notes after them.", "values": {"formation_energy_eV_per_atom": -0.252, "energy_above_hull_meV_per_atom": 115, "cohesive_energy_eV_per_atom": 3.59, "band_gap_eV": 0.0, "states_at_fermi_level_per_eV_per_atom": 0.55, "unenhanced_sommerfeld_coefficient_mJ_per_K2_per_mol_of_atoms": 1.3, "density_g_per_cm3": 6.99, "volume_Å3_per_atom": 17.92, "magnetic_order": "ferromagnetic", "kind_of_order_is_decided_in_this_method": false, "net_moment_μB_per_formula_unit": 3.26, "dimensions_of_bonding": 3, "is_polar": true, "nearest_neighbours_Å": {"Co–Se": 2.38, "Fe–Se": 2.43, "Pd–Se": 2.51}, "neighbours": {"Co1": "6 Se (3 at 2.38 and 3 at 2.46 Å) [CoSe₆ octahedron, angles 83 to 100°]", "Co2": "6 Se (3 at 2.41 and 3 at 2.45 Å) [CoSe₆ octahedron, angles 85 to 98°]", "Fe": "6 Se at 2.43 Å [FeSe₆ octahedron, angles 83 to 102°]", "Pd": "6 Se (3 at 2.51 and 3 at 2.54 Å) [PdSe₆ octahedron, angles 84 to 102°]", "Se1": "2 Co at 2.41 and 2.46 Å, 1 Fe at 2.43 Å and 1 Pd at 2.54 Å", "Se2": "2 Co at 2.38 and 2.45 Å, 1 Fe at 2.43 Å and 1 Pd at 2.51 Å"}, "shortest_distances_of_other_pairs_Å": {"Co–Fe": 3.03, "Co–Pd": 3.07}, "lowest_mixture_of_other_formulas": [{"formula": "CoSe2", "space_group": "Pnnm", "share_of_atoms": 0.487, "formation_energy_eV_per_atom": -0.335, "structure_is_from": "the Materials Project"}, {"formula": "Fe4Se5", "space_group": "P4/n", "share_of_atoms": 0.225, "formation_energy_eV_per_atom": -0.429, "structure_is_from": "our own calculations"}, {"formula": "PdSe", "space_group": "P4_2/m", "share_of_atoms": 0.2, "formation_energy_eV_per_atom": -0.389, "structure_is_from": "the Materials Project"}, {"formula": "Co3Se4", "space_group": "Fd-3m", "share_of_atoms": 0.087, "formation_energy_eV_per_atom": -0.339, "structure_is_from": "the Materials Project"}], "energy_above_that_mixture_meV_per_atom": 115, "lower_form_from_the_search_of_magnetic_orders": {"space_group": "P1", "cell": {"a": 6.236, "b": 6.241, "c": 6.463, "alpha": 61.64, "beta": 61.59, "gamma": 60.1}, "sites": [["Co", "1a", 0, 0, 0], ["Co", "1a", 0.5004, 0.4959, 0.5031], ["Fe", "1a", 0.3, 0.2994, 0.0785], ["Pd", "1a", 0.8043, 0.8052, 0.5814], ["Se", "1a", 0.1064, 0.3848, 0.783], ["Se", "1a", 0.2231, 0.8884, 0.2883], ["Se", "1a", 0.3866, 0.712, 0.7954], ["Se", "1a", 0.6007, 0.2225, 0.2807], ["Se", "1a", 0.7156, 0.1039, 0.7909], ["Se", "1a", 0.8916, 0.5955, 0.2811]]}}, "structure": {"cell": {"a": 6.252, "c": 15.881}, "sites": [["Co", "3a", 0, 0, 0], ["Co", "3a", 0, 0, 0.4999], ["Fe", "3a", 0, 0, 0.6906], ["Pd", "3a", 0, 0, 0.1932], ["Se", "9b", 0.0087, 0.3204, 0.0923], ["Se", "9b", 0.0174, 0.7033, 0.5965]], "relaxed_in": "r²SCAN", "before_relaxation": {"source": "a calculated one from the Alexandria database", "space_group": "R3", "cell": {"a": 6.165, "c": 16.114}, "sites": [["Co", "3a", 0, 0, 0], ["Co", "3a", 0, 0, 0.4947], ["Fe", "3a", 0, 0, 0.6997], ["Pd", "3a", 0, 0, 0.1991], ["Se", "9b", 0.004, 0.3178, 0.0936], ["Se", "9b", 0.0209, 0.7163, 0.5996]]}}, "notes_on_the_results": {"notes": ["Through its 6 Se, Co1 shares a face with 1 Pd, edges with 3 Fe, and corners with 6 Co (Co–Se–Co 134 to 136°) and 3 Pd. Through its 6 Se, Co2 shares a face with 1 Fe, edges with 3 Pd, and corners with 6 Co (Co–Se–Co 134 to 136°) and 3 Fe. Through its 6 Se, Fe shares a face with 1 Co, edges with 3 Co, and corners with 3 Co and 6 Pd. Through its 6 Se, Pd shares a face with 1 Co, edges with 3 Co, and corners with 3 Co and 6 Fe.", "The search of magnetic orders also led to another form, with space group P1 and 18.22 Å³ per atom, which is 4 meV per atom lower. That form is ferromagnetic, with moments of up to 2.84 μB within atomic spheres.", "Neighbours in that form: Co1 and Co2 have 6 Se at 2.38 to 2.51 Å [CoSe₆ octahedron, angles 84 to 100°]. Fe has 6 Se at 2.44 to 2.51 Å [FeSe₆ octahedron, angles 82 to 102°]. Pd has 6 Se at 2.50 to 2.54 Å [PdSe₆ octahedron, angles 83 to 102°]. Se1, Se2, Se3, Se4, Se5 and Se6 have 2 Co at 2.38 to 2.51 Å, 1 Fe at 2.44 to 2.51 Å and 1 Pd at 2.50 to 2.54 Å. The shortest Co–Fe distance is 3.11 Å and Co–Pd 3.14 Å.", "The other values and the later notes are of the crystal, and not of that form.", "The formation energy is relative to ferromagnetic fcc Co (lower in r²SCAN than its usual form), ferromagnetic bcc Fe, fcc Pd (ferromagnetic in r²SCAN, unlike the real metal; the moments lower that metal by about 10 meV per Pd atom) and trigonal Se.", "The magnetic order is undecided, since the lowest states are too close to rank with confidence."]}, "run_times": {"relaxation_and_ground_state": ["The learned potential PET-OMat, first guess at the structure, which DFT may not use (10 atoms): 12 s on 4 vCPUs (AMD EPYC).", "r²SCAN single point, 15 runs (10 atoms): from 20 s (4×4×4 k-mesh, spin-polarised, light settings) to 87 s (196 k-points, spin-polarised, light settings) on 4 vCPUs (Intel Xeon), summing to 15 min.", "r²SCAN single point, 18 runs (spin-polarised): from 18 s to 4.5 min (both of those: 20 atoms, 108 k-points, light settings) on 16 vCPUs, summing to 31 min.", "r²SCAN relaxation, 7 runs: from 28 s (10 atoms, 6×6×6 k-mesh, 6 steps) to 3.5 min (20 atoms, 108 k-points, spin-polarised, 6 steps) on 16 vCPUs, summing to 13 min.", "r²SCAN single point, 3 runs (spin-polarised): from 1.8 min (10 atoms, 8×8×8 k-mesh) to 9.2 min (20 atoms, 108 k-points, light settings) on 16 vCPUs (Intel Xeon), summing to 16 min.", "r²SCAN relaxation (10 atoms, 6×6×6 k-mesh, spin-polarised, 9 steps): 6.7 min on 16 vCPUs (Intel Xeon).", "r²SCAN single point with band energies (10 atoms, 8×8×8 k-mesh, bands at 246 k-points, spin-polarised): 95 s on 16 vCPUs (Intel Xeon).", "Together these used 19 vCPU-hours."]}}